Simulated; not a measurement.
{"formula": "BaB6", "space_group": "Pm-3m", "property": "the elastic constants, and the bulk, shear and Young's moduli", "method": {"name": "small strains, starting from the crystal as relaxed in RPBE", "program": "our DFT code", "run_in": "RPBE", "as_run": ["Our DFT code strained the relaxed crystal, in RPBE."], "in_general": "The cell is strained slightly along each independent direction, its atoms are relaxed, and the elastic constants are read from the stresses, in the ground state's own method and magnetic order. The moduli are Hill's means for a dense polycrystal at 0 K. They say how a perfect crystal gives at first, and nothing of when it yields or breaks. Our DFT code, VASP or ABINIT gives the forces and stresses, and our own scripts fit the constants to them. Outside our DFT code they also relax the atoms, and they correct VASP's stress for its cutoff."}, "notes": ["Our DFT code strained the relaxed crystal, in RPBE."], "structure": {"cell": {"a": 4.299}, "sites": [["Ba", "1a", 0, 0, 0], ["B", "6f", 0.2054, 0.5, 0.5]], "relaxed_in": "RPBE", "starting_structure": "a measured one from the Crystallography Open Database"}, "values": {"bulk_modulus_in_GPa": 137, "shear_modulus_in_GPa": 125, "Young's_modulus_in_GPa": 287}, "notes_on_the_results": {"notes": ["Elastic constants in GPa (atoms relaxed under strains of about 1%): C₁₁ = 368, C₁₂ = 22.3, C₄₄ = 100.", "A polycrystal, by Hill's mean: bulk modulus 137 GPa, shear modulus 125 GPa, Young's modulus 287 GPa, Poisson's ratio 0.15."]}, "run_times": {"this_calculation": ["Our DFT code, RPBE relaxation in a fixed cell for the elastic constants, 2 runs (7 atoms, 16×16×16 k-mesh, 3 steps): 12 to 14 s each on 16 vCPUs (AMD EPYC)."]}}